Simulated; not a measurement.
{"formula": "Ti2SbN", "space_group": "P6_3/mmc", "property": "Bader charges", "method": {"name": "r²SCAN, with Bader's analysis of the density", "program": "our DFT code", "known_error": "In our tests on over 100 crystals, our DFT code's and VASP's mean charges of an element differed by 0.01 e in the median, and by about 0.3 e at most, in perchlorates, where our DFT code's match a calculation with all the electrons."}, "notes": ["A Bader charge is not an oxidation state: in a salt it's usually smaller, and in an alloy it also counts how the atoms share the space.", "Our own script averages the atoms' charges, and gives any maximum of the density on a bond between two like atoms of a non-metal or metalloid to those atoms.", "Electrons between the atoms, as in an electride, count as an atom's unless the density has a maximum there.", "The values leave out spin–orbit coupling."], "structure": {"cell": {"a": 3.255, "c": 12.647}, "sites": [["Ti", "4f", "1/3", "2/3", 0.5791], ["Sb", "2c", "1/3", "2/3", 0.25], ["N", "2a", 0, 0, 0]], "relaxed_in": "r²SCAN", "starting_structure": "a calculated one from the Open Quantum Materials Database"}, "values": {"mean_charges_e": {"Ti": 1.45, "Sb": -0.96, "N": -1.93}, "mean_basin_volumes_Å3": {"Ti": 9.8, "Sb": 26.0, "N": 12.4}}, "ground_state": {"method": "r²SCAN", "program": "our DFT code", "energy_above_hull_meV_per_atom": 103, "magnetic_order": "none"}, "run_times": {"this_property": ["Our DFT code, r²SCAN single point with Bader charges (8 atoms, 900 k-points): 27 s on 4 vCPUs (Intel Xeon)."]}}